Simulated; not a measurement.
{"formula": "C6H18I6N2Pb", "space_group": "P2_1/c", "property": "orbital make-up of the electronic states", "method": {"name": "r²SCAN+rVV10, with Löwdin's projections of the states", "program": "our DFT code", "known_error": "In our tests on 61 crystals, our DFT code and VASP agreed within 0.05 eV on a centre and 1 point on a share nine times in ten, but another choice of orbitals often changes a share by 10 to 60% of itself, and typically moves a centre by 0.1 eV, or by 0.3 for an early metal's d and 0.7 for a metal's p."}, "notes": ["Our DFT code projects the states on free atoms' orbitals, made orthogonal by Löwdin's method, and our own script averages over energy, so counts and shares are approximate.", "A shell's centre is the mean energy of the middle 80% of its filled states, over all its element's atoms, and its marks are the means around their 10% and 90% points. Its count includes its share of the bonds, so a formally empty shell has one too.", "Energies are from the valence-band top, and states are counted down to −12 eV, or −17 for Pb 6s. A shell may have gaps between its marks, so its centre is a mean and needn't be a level. Weight in a distant band can pull a mark far out, and the centre too.", "The shares of the highest filled and the lowest empty state are means over any states that are degenerate with them. Those within 0.3 eV can differ, since a flatter band nearby can outweigh that state.", "The rest of the states lies in shells that aren't named, such as most elements' outer s, or in no orbital, as between the atoms.", "These states are calculated without spin–orbit coupling, which would split I 5p and Pb 6p.", "The remaining notes are on the crystal's structure and ground state.", "Without spin–orbit coupling, the gap in r²SCAN+rVV10 of a halide of Tl or Pb is typically about 10% too narrow.", "With spin–orbit coupling a gap in r²SCAN+rVV10 is usually too narrow, so it needn't be nearer the real one than the gap without."], "caution": "Some of these results are doubtful; see the notes after them.", "values": {"filled_shells": {"N 2p": {"electrons_per_atom": 3.8, "centre_eV": -8.62, "lower_mark_eV": -10.2, "upper_mark_eV": -5.6}, "H 1s": {"electrons_per_atom": 0.6, "centre_eV": -6.43, "lower_mark_eV": -10.4, "upper_mark_eV": -3.3}, "Pb 6s": {"electrons_per_atom": 2.0, "centre_eV": -6.94, "lower_mark_eV": -9.0, "upper_mark_eV": -1.5}, "Pb 6p": {"electrons_per_atom": 1.6, "centre_eV": -3.19, "lower_mark_eV": -11.0, "upper_mark_eV": -1.7}, "C 2p": {"electrons_per_atom": 3.0, "centre_eV": -5.51, "lower_mark_eV": -9.2, "upper_mark_eV": -3.3}, "I 5p": {"electrons_per_atom": 5.3, "centre_eV": -1.3, "lower_mark_eV": -3.0, "upper_mark_eV": -0.6}}, "shares_within_0.3_eV_of_the_valence_band_top_percent": {"I 5p": 79, "Pb 6s": 16, "C 2p": 2, "Pb 6p": 1, "H 1s": 1, "the rest": 1}, "shares_within_0.3_eV_of_the_conduction_band_bottom_percent": {"Pb 6p": 76, "I 5p": 10, "H 1s": 1, "the rest": 12}, "shares_of_the_highest_filled_state_percent": {"I 5p": 77, "Pb 6s": 20, "C 2p": 1, "the rest": 1}, "shares_of_the_lowest_empty_state_percent": {"Pb 6p": 80, "I 5p": 8, "H 1s": 1, "the rest": 11}}, "structure": {"cell": {"a": 13.885, "b": 8.977, "c": 8.468, "beta": 98.3}, "sites": [["N", "4e", 0.1883, 0.047, 0.6083], ["H", "4e", 0.1341, 0.5173, 0.0467], ["H", "4e", 0.1757, 0.1574, 0.5776], ["H", "4e", 0.1854, 0.0388, 0.7294], ["H", "4e", 0.2459, 0.7289, 0.0508], ["H", "4e", 0.2862, 0.0206, 0.4446], ["H", "4e", 0.3019, 0.6782, 0.2426], ["H", "4e", 0.3394, 0.0756, 0.6385], ["H", "4e", 0.4051, 0.6621, 0.5797], ["H", "4e", 0.4092, 0.6838, 0.9487], ["Pb", "2a", 0, 0, 0], ["C", "4e", 0.286, 0.0013, 0.5719], ["C", "4e", 0.3045, 0.6608, 0.1152], ["C", "4e", 0.3987, 0.7176, 0.0685], ["I", "4e", 0.0451, 0.6977, 0.8176], ["I", "4e", 0.2269, 0.0748, 0.0314], ["I", "4e", 0.472, 0.1355, 0.2815]], "relaxed_in": "r²SCAN+rVV10", "starting_structure": "a measured one from the Crystallography Open Database"}, "ground_state": {"method": "r²SCAN+rVV10", "program": "our DFT code", "energy_above_hull_meV_per_atom": 65, "magnetic_order": "none"}, "notes_on_the_results": {"notes": ["What a shell has below the lowest energy that is counted, as in the 2s bands of N, O and F, is left out, so its count can be short. That limit may run through a band here, so the marks and centres of N 2p, H 1s and Pb 6p may depend on it.", "The remaining notes are on the crystal's structure and ground state.", "The ground state's band edges weren't searched for again with spin–orbit coupling, so its gap with that may be too wide."]}, "run_times": {"this_property": ["Our DFT code, r²SCAN+rVV10 single point with density of states (66 atoms, 3×3×3 k-mesh, 196-point k-mesh for the density of states): 2.4 min on 16 vCPUs (AMD EPYC)."]}}